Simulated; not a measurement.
{"formula": "Nb2Te", "space_group": "P4/nmm", "property": "Bader charges", "method": {"name": "r²SCAN+rVV10, with Bader's analysis of the density", "program": "our DFT code", "known_error": "In our tests on over 100 crystals, our DFT code's and VASP's mean charges of an element differed by 0.01 e in the median, and by about 0.3 e at most, in perchlorates, where our DFT code's match a calculation with all the electrons."}, "notes": ["Sites are numbered by element in the order of the structure's list, and are given only where an element's atoms differ by 0.05 e or more.", "A Bader charge is not an oxidation state: in a salt it's usually smaller, and in an alloy it also counts how the atoms share the space.", "Our own script averages the atoms' charges, and gives any maximum of the density on a bond between two like atoms of a non-metal or metalloid to those atoms.", "Electrons between the atoms, as in an electride, count as an atom's unless the density has a maximum there.", "The values leave out spin–orbit coupling."], "values": {"mean_charges_e": {"Nb": 0.36, "Te": -0.72}, "charges_of_unlike_sites_e": {"Nb1": 0.27, "Nb2": 0.46}, "mean_basin_volumes_Å3": {"Nb": 17.4, "Te": 30.1}}, "structure": {"origin_choice": 2, "cell": {"a": 3.48, "c": 10.7}, "sites": [["Nb", "2c", 0.25, 0.25, 0.0704], ["Nb", "2c", 0.25, 0.25, 0.7825], ["Te", "2c", 0.25, 0.25, 0.3528]], "relaxed_in": "r²SCAN+rVV10", "starting_structure": "a calculated one, made by putting other elements into a structure from the Materials Project or the Crystallography Open Database and relaxing it with the learned potential PET-OMat"}, "ground_state": {"method": "r²SCAN+rVV10", "program": "our DFT code", "energy_above_hull_meV_per_atom": 3, "magnetic_order": "none"}, "notes_on_the_results": {"notes": ["The remaining notes are on the crystal's structure and ground state.", "An estimate puts this formula's other structure higher. It rests on a stored DFT result in VASP's r²SCAN+rVV10, shifted by a fit to the scale of our DFT code's r²SCAN+rVV10. Only the shift depends on a structure that a learned potential relaxed."]}, "run_times": {"this_property": ["Our DFT code, r²SCAN+rVV10 single point with Bader charges (6 atoms, 726 k-points): 16 s on 4 vCPUs (AMD EPYC)."]}}